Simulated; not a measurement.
{"formula": "Y4MgFe", "space_group": "C2/m", "property": "orbital make-up of the electronic states", "method": {"name": "r²SCAN, with Löwdin's projections of the states", "program": "our DFT code", "known_error": "In our tests on 61 crystals, our DFT code and VASP agreed within 0.05 eV on a centre and 1 point on a share nine times in ten, but another choice of orbitals often changes a share by 10 to 60% of itself, and typically moves a centre by 0.1 eV, or by 0.3 for an early metal's d and 0.7 for a metal's p."}, "notes": ["Our DFT code projects the states on free atoms' orbitals, made orthogonal by Löwdin's method, and our own script averages over energy, so counts and shares are approximate.", "A shell's centre is the mean energy of the middle 80% of its filled states, over all its element's atoms, and its marks are the means around their 10% and 90% points. Its count includes its share of the bonds, so a formally empty shell has one too.", "Energies are from the Fermi level, and states are counted down to −12 eV, or −17 for Y 4d. A shell may have gaps between its marks, so its centre is a mean and needn't be a level. Weight in a distant band can pull a mark far out, and the centre too.", "Densities of states are of both spins, and are converged to about 5%, except beside narrow peaks and in dips. Those at the Fermi level are averaged over about 0.1 eV, so beside a steep edge they take in its tail.", "The rest of the states lies in shells that aren't named, such as most elements' outer s, or in no orbital, as between the atoms. Most metals' empty p shells aren't projected on, so their neighbours' counts and shares take in part of that weight.", "The d shell of Y is wide enough to take in part of the neighbours' states, so its weight in the filled states and at the Fermi level can be too high.", "The remaining notes are on the crystal's structure and ground state.", "The crystal's structure is within 0.1 Å of space group Immm.", "r²SCAN puts the magnetic metals Cr, Fe and Co too low in energy beside many of their compounds, so one that has been made can seem unstable, most of all where that element is among its competing phases.", "r²SCAN can give a metal moments that are too large, or that the real one lacks, and can choose the wrong order."], "values": {"filled_shells": {"Y 4d": {"electrons_per_atom": 2.2, "centre_eV": -1.19, "lower_mark_eV": -2.9, "upper_mark_eV": -0.2}, "Fe 3d": {"electrons_per_atom": 6.8, "centre_eV": -2.42, "lower_mark_eV": -3.6, "upper_mark_eV": -0.9}}, "states_at_the_fermi_level_per_eV_per_atom": 0.96, "mean_states_per_eV_per_atom_in_ranges_from_the_fermi_level": {"−1.5 to 0 eV": 1.02, "−0.3 to 0 eV": 0.98, "0 to 0.3 eV": 1.02, "0 to 1.5 eV": 1.14}, "shares_at_the_fermi_level_percent": {"Y 4d": 70, "Fe 3d": 12, "the rest": 18}, "states_at_the_fermi_level_per_eV_per_atom_of_its_element": {"Y 4d": 1.02, "Fe 3d": 0.67}}, "structure": {"cell": {"a": 16.601, "b": 7.448, "c": 5.839, "beta": 111}, "sites": [["Y", "4g", 0, 0.2143, 0], ["Y", "4i", 0.3245, 0, 0.8177], ["Y", "8j", 0.1209, 0.2376, 0.6248], ["Mg", "4i", 0.1938, 0, 0.1926], ["Fe", "4i", 0.5008, 0, 0.6977]], "relaxed_in": "r²SCAN", "starting_structure": "a calculated one from the Alexandria database"}, "ground_state": {"method": "r²SCAN", "program": "our DFT code", "energy_above_hull_meV_per_atom": 97, "magnetic_order": "antiferromagnetic"}, "notes_on_the_results": {"notes": ["Within 1.5 eV of the Fermi level the density of states, per eV and atom and averaged over about 0.1 eV, is highest (1.40) at +0.95 eV. Within 1.5 eV of the Fermi level it is lowest (0.79) at −0.90 eV.", "The remaining notes are on the crystal's structure and ground state.", "Against the structure on which the magnetic orders were first compared, the lowest one's relaxation shifts atoms by up to 0.04 Å."]}, "run_times": {"this_property": ["Our DFT code, r²SCAN single point with density of states (24 atoms, 144 k-points, 600-point k-mesh for the density of states, spin-polarised): 3.4 min on 16 vCPUs (AMD EPYC)."]}}